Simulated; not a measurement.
{"formula": "Cu8Al", "space_group": "I4/mmm", "property": "electric field gradients and quadrupole couplings", "method": {"name": "r²SCAN", "program": "dft", "known_error": "In our tests on 74 crystals, 83 quadrupole couplings of various elements lay typically 10% from the measured ones, and within 25% four times in five, though small ones can be far off."}, "notes": ["The gradients are for atoms at rest. Vzz is the tensor's principal value of largest size. A coupling is the size of eQVzz/h, for the isotope's tabulated quadrupole moment Q (Stone, IAEA, INDC(NDS)-0833, 2021). A site's number counts its element's sites in the structure's order."], "caution": "Some of these results are doubtful; see the notes after them.", "structure": {"cell": {"a": 7.646, "c": 3.609}, "sites": [["Cu", "8h", 0.3323, 0.3323, 0], ["Cu", "8i", 0.3346, 0, 0], ["Al", "2a", 0, 0, 0]], "relaxed_in": "r²SCAN", "starting_structure": "a calculated one from the Alexandria database"}, "values": {"sites": {"Cu1": {"Vzz_1e21_V_per_m2": -1.47, "asymmetry": 0.01, "Vzz_axis": "at right angles to c", "isotope": "63Cu", "quadrupole_coupling_size_MHz": 7.84, "highest_NQR_line_MHz": 3.92}, "Cu2": {"Vzz_1e21_V_per_m2": 1.25, "asymmetry": 0.25, "Vzz_axis": "at right angles to c (along its bonds to Al and Cu)", "isotope": "63Cu", "quadrupole_coupling_size_MHz": 6.64, "highest_NQR_line_MHz": 3.35}, "Al": {"Vzz_1e21_V_per_m2": 0.21, "asymmetry": 0.0, "isotope": "27Al", "quadrupole_coupling_size_MHz": 0.748, "highest_NQR_line_MHz": 0.224}}}, "ground_state": {"method": "r²SCAN", "program": "dft", "energy_above_hull_meV_per_atom": 6, "magnetic_order": "none"}, "notes_on_the_results": {"notes": ["By Löwdin's projections, Cu1's d orbitals hold 9.77 electrons, and dxy + dx²−y² − (dxz + dyz)/2 − dz² is −0.02, with z along the axis of Vzz; Cu2's d orbitals hold 9.79 electrons, and dxy + dx²−y² − (dxz + dyz)/2 − dz² is +0.02, with z along the axis of Vzz. These counts move charge from anions to cations, so they compare only between sites with like neighbours, and to about 0.03 electron. A positive imbalance makes Vzz more positive, but uneven p orbitals, which aren't counted, often outweigh it.", "At Al, a coarser mesh of k-points may change the gradient by up to a quarter, or by 0.04 × 10²¹ V/m² where it is small."]}, "run_times": {"this_property": ["r²SCAN single point with electric field gradients, 2 runs (9 atoms): 10 s (2,187 k-points) and 15 s (3,993 k-points) on 16 vCPUs (AMD EPYC).", "r²SCAN single point (9 atoms, 1,029 k-points): 28 s on 4 vCPUs (AMD EPYC).", "Together these used 8.5 vCPU-minutes."]}}